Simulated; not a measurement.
{"formula": "ZnCo2O4", "space_group": "Fd-3m", "property": "orbital make-up of the electronic states", "method": {"name": "r²SCAN+U (U = 2.3 eV on Co), with Löwdin's projections of the states", "program": "our DFT code", "known_error": "In our tests on eleven compounds of Cr to Ni, VASP's U, which acts on other orbitals than our DFT code's, gave the d states 1 to 9 points more of the valence edge, in one made the lowest empty state another band's, and moved the d states' centre up by up to 0.4 eV and the anion's p down by up to 0.6 in the five where those were compared, while another choice of orbitals often changes a share by 10 to 60% of itself."}, "notes": ["Our DFT code projects the states on free atoms' orbitals, made orthogonal by Löwdin's method, and our own script averages over energy, so counts and shares are approximate.", "A shell's centre is the mean energy of the middle 80% of its filled states, over all its element's atoms, and its marks are the means around their 10% and 90% points. Its count includes its share of the bonds, so a formally empty shell has one too.", "What a shell has below the lowest energy that is counted, as in the 2s bands of N, O and F, is left out, so its count can be short.", "In our tests against measurement (in arXiv:1505.05245 and arXiv:2007.11150), r²SCAN put the d states of Zn and Cd 1.6 to 3.2 eV too high.", "Energies are from the valence-band top, and states are counted down to −12 eV, or −17 for Zn 3d. A shell may have gaps between its marks, so its centre is a mean and needn't be a level. Weight in a distant band can pull a mark far out, and the centre too.", "The U lowers the filled states of the shell that it acts on and raises the empty ones, so these figures depend on its size.", "The shares of the highest filled and the lowest empty state are means over any states that are degenerate with them. Those within 0.3 eV can differ, since a flatter band nearby can outweigh that state.", "The rest of the states lies in shells that aren't named, such as most elements' outer s, or in no orbital, as between the atoms. Most metals' empty p shells aren't projected on, so their neighbours' counts and shares take in part of that weight.", "The remaining notes are on the crystal's structure and ground state.", "In a compound of low-spin Fe, Co or Ni without moments, the gap in r²SCAN+U can be too wide as well as too narrow."], "values": {"filled_shells": {"Zn 3d": {"electrons_per_atom": 9.9, "centre_eV": -4.64, "lower_mark_eV": -5.9, "upper_mark_eV": -2.5}, "Co 3d": {"electrons_per_atom": 7.2, "centre_eV": -1.87, "lower_mark_eV": -5.0, "upper_mark_eV": -0.4}, "O 2p": {"electrons_per_atom": 5.1, "centre_eV": -3.54, "lower_mark_eV": -6.2, "upper_mark_eV": -0.7}}, "shares_within_0.3_eV_of_the_valence_band_top_percent": {"Co 3d": 50, "O 2p": 45, "Zn 3d": 4, "the rest": 2}, "shares_within_0.3_eV_of_the_conduction_band_bottom_percent": {"Co 3d": 71, "O 2p": 14, "the rest": 15}, "shares_of_the_highest_filled_state_percent": {"Co 3d": 50, "O 2p": 46, "Zn 3d": 3, "the rest": 1}, "shares_of_the_lowest_empty_state_percent": {"Co 3d": 73, "O 2p": 9, "the rest": 18}}, "structure": {"origin_choice": 2, "cell": {"a": 8.068}, "sites": [["Zn", "8a", 0.125, 0.125, 0.125], ["Co", "16d", 0.5, 0.5, 0.5], ["O", "32e", 0.2638, 0.2638, 0.2638]], "relaxed_in": "r²SCAN+U (U = 2.3 eV on Co)", "starting_structure": "a guess, made by putting other elements into another crystal's structure, and relaxing or resizing it with learned potentials"}, "ground_state": {"method": "r²SCAN+U", "program": "our DFT code", "energy_above_hull_meV_per_atom": 0, "magnetic_order": "none"}, "notes_on_the_results": {"notes": ["The remaining notes are on the crystal's structure and ground state.", "The crystal's relaxation began in space group I4_1/amd with 14 atoms in the primitive cell, and ended within 0.03 Å of the higher symmetry of space group Fd-3m."]}, "run_times": {"this_property": ["Our DFT code, r²SCAN+U single point with density of states (14 atoms, 6×6×6 k-mesh, 14×14×14 k-mesh for the density of states): 20 s on 16 vCPUs (AMD EPYC)."]}}